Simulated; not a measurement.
{"formula": "Pd4Sn", "space_group": "Fdd2", "property": "optical response and colour of a metal", "method": {"name": "r²SCAN", "program": "dft", "known_error": "In our tests on 21 metals, its reflectance near 633 nm missed the measured one by 4 percentage points in the median, but by 19 to 28 in copper, TiN and AuAl₂, and in an earlier test by 38 in VN."}, "notes": ["The spectrum is that of independent particles, without local fields or spin–orbit coupling. The free electrons' damping isn't calculated, but taken as 0.1 eV. The transitions between bands are smeared by 0.1 eV, and their lifetimes, which would smooth peaks and dips, are left out.", "A reflectance is a flat surface's at normal incidence, and the colour is that of its mirror reflection in daylight. They and ε are means over polarisations. The film is free-standing and has that mean ε, and the sunlight is AM1.5G. The sphere is far smaller than the wavelength, and a value for a range is a mean over photon energy.", "The lowest plasmon is taken as the first energy at which ε₁ rises through zero with an ε₂ under 2, or under 5 if that zero is sharp."], "values": {"unscreened_plasma_energy_of_free_electrons_eV": 4.67, "least_unscreened_plasma_energy_over_polarisations_eV": 4.58, "polarisation_of_plasmon_and_onset": "none, as they are those of the mean ε", "lowest_plasmon_eV": null, "interband_onset_eV": null, "reflectance_percent": {"450 nm": 53, "550 nm": 58, "633 nm": 60, "650 nm": 60}, "permittivity_at_633_nm": {"ε1": -6.4, "ε2": 18}, "interband_ε2": {"0.5 eV": 70, "0.75 eV": 38, "1 eV": 32, "1.25 eV": 27, "1.5 eV": 22, "2 eV": 18, "3 eV": 9.8, "5 eV": 6.4}, "plasmonic_quality_−ε1/ε2_at_633_nm": 0.35, "colour_CIELAB": {"L*": 81, "a*": 0, "b*": 5, "C*": 5}, "sunlight_absorbed_by_an_opaque_piece_percent": 37, "daylight_through_a_10_nm_film_percent": 27, "width_of_hyperbolic_range_eV": 0.0, "absorption_of_a_small_sphere_in_water_um2_per_um3": {"400 to 700 nm": 20, "700 to 1350 nm": 5.3}, "mean_interband_ε2_from_800_to_2500_nm": 34}, "structure": {"cell": {"a": 9.635, "b": 13.622, "c": 4.88}, "sites": [["Pd", "16b", 0.0235, 0.1984, 0], ["Pd", "16b", 0.0305, 0.0989, 0.5138], ["Sn", "8a", 0, 0, 0.0339]], "relaxed_in": "r²SCAN", "starting_structure": "a calculated one from the Alexandria database"}, "ground_state": {"method": "r²SCAN", "program": "dft", "energy_above_hull_meV_per_atom": 57, "magnetic_order": "none"}, "notes_on_the_results": {"notes": ["The free electrons' plasma energy is 4.67 eV (4.6 along a, 4.6 along b and 4.8 along c). The mean ε₁ first rises through zero at 7.68 eV, but with an ε₂ of 3.4 that is too damped to count as a plasmon. With such a loss a zero counts only if its width is under a fifth of its energy, and this one's width is more than that energy. The mean ε has no plasmon up to 24 eV.", "The mean ε₂ of the transitions between bands is already over 1 at 0.3 eV, the lowest energy that is looked at, so no onset is given.", "At 633 nm, depending on the polarisation, it reflects 57% along a, 64% along b and 59% along c, a contrast of 7 points.", "The absorption of a small sphere of it in water has no strong, clear peak between 0.5 and 5 eV, but rises to 66 μm² per μm³ by 5 eV. The sphere's plasmon needs ε₁ near −3.5 and a small ε₂.", "From 7.12 eV to 7.80 eV, ε₁ is negative for one polarisation and positive for another. But to count as hyperbolic it has to be larger in size than ε₂ in both, and no such range is 0.05 eV wide. Within that stretch it comes nearest at 7.73 eV, where ε is 0.09 + 3.4i along a, −0.09 + 3.3i along b and 0.08 + 3.6i along c."]}, "run_times": {"this_property": ["r²SCAN single point with independent-particle optics (10 atoms, 480 k-points, 240-point k-mesh for the optics, 177 bands, k·p interpolation between the k-points): 1.8 min on 4 vCPUs (AMD EPYC)."]}}